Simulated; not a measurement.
{"formula": "Bi2Te3", "space_group": "R-3m", "property": "the optical frequencies, with the atoms that move in each", "method": {"name": "lattice dynamics at Γ, starting from the crystal as relaxed in PBE", "program": "our DFT code", "run_in": "PBE", "as_run": ["Our DFT code calculated the vibrations at Γ by perturbation theory in PBE, for the relaxed crystal."], "in_general": "The harmonic frequencies at the zone centre of the primitive cell are calculated in the ground state's own method and magnetic order, for a metal or an insulator. They leave out the longitudinal shift, anharmonicity and the rest of the zone, so they can't show that a crystal is stable. Against 15 or more crystals' measurements, r²SCAN's and HSE06's highest frequency was typically 2 or 3% off, more if soft. Our DFT code gives the force constants, or VASP the forces on displaced atoms, from which our own scripts take them. The scripts impose the crystal's symmetry and the acoustic sum rule, and find the modes."}, "notes": ["Our DFT code calculated the vibrations at Γ by perturbation theory in PBE, for the relaxed crystal."], "structure": {"cell": {"a": 4.444, "c": 32.369}, "sites": [["Bi", "6c", 0, 0, 0.3969], ["Te", "3a", 0, 0, 0], ["Te", "6c", 0, 0, 0.2167]], "relaxed_in": "PBE", "starting_structure": "a measured one from the Crystallography Open Database"}, "values": {"lowest_optical_vibration_at_Γ_in_cm⁻¹": 36, "highest_vibration_at_Γ_without_the_longitudinal_shift_in_cm⁻¹": 137}, "notes_on_the_results": {"notes": ["Optical vibrations at Γ in cm⁻¹, each with the element that has the largest share of its kinetic energy: 36 (×2, 70% Bi), 54 (52% Bi), 63 (×2, 57% Te), 97 (×2, 95% Te), 103 (×2, 70% Te), 104 (96% Te), 129 (57% Te), 137 (52% Te). In a polar crystal these are the transverse frequencies.", "Each element's frequency in cm⁻¹, if one of its atoms moved in every primitive cell, all in step, with the other atoms held, as a root mean square over sites and directions: Bi 72 and Te 88. The root mean square of all the frequencies at Γ, with the three acoustic ones as zero, is 82 cm⁻¹."]}, "run_times": {"this_calculation": ["Our DFT code, PBE DFPT Γ-point phonons with their ground state, 2 runs (5 atoms): 66 s (338 k-points) and 12 min (968 k-points) on 16 vCPUs (Intel Xeon)."]}}